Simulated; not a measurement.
{"formula": "La4SiO8", "space_group": "Pnma", "property": "point defect", "of": {"defect": "Nd on La's site", "site": ["La", "4c", 0.0095, 0.25, 0.0124]}, "method": {"name": "r²SCAN supercell at one k-point, searched from several starting structures in PBEsol, corrected for its size, and set against HSE06's band edges, with the 4f electrons of Nd held in the core, as many as Nd³⁺ has", "program": "VASP 6.6.1, with our DFT code for the band edges and the permittivity, and pydefect 0.10.1 for the correction", "known_error": "This sort of defect wasn't checked systematically, but donors' levels deeper than 0.1 eV were 0.4 eV from measured ones on average, and anion vacancies' 0.6 eV; any level at which the 4f shell of Nd gains or loses an electron is missing, and so is any charge that needs one; formation energies were 0.5 eV off for Schottky and Frenkel pairs, nearly all in halides, and a like calculation of neutral oxygen vacancies was 0.8 eV off."}, "notes": ["The remaining notes are on the crystal's structure and ground state.", "The gap in r²SCAN is typically 20 to 30% too narrow, by our tests."], "caution": "Some of these results are doubtful; see the notes after them.", "structure": {"cell": {"a": 18.127, "b": 7.642, "c": 5.795}, "sites": [["La", "4c", 0.0095, 0.25, 0.0124], ["La", "4c", 0.2185, 0.25, 0.0275], ["La", "8d", 0.1053, 0.0085, 0.514], ["Si", "4c", 0.3082, 0.25, 0.4927], ["O", "4c", 0.1166, 0.25, 0.2592], ["O", "4c", 0.1246, 0.25, 0.7688], ["O", "4c", 0.3386, 0.25, 0.7605], ["O", "4c", 0.3764, 0.25, 0.3014], ["O", "8d", 0.0043, 0.5148, 0.26], ["O", "8d", 0.2409, 0.5747, 0.9328]], "relaxed_in": "r²SCAN", "starting_structure": "a guess, made by putting other elements into another crystal's structure, and relaxing or resizing it with learned potentials"}, "values": {"host_band_gap_eV": 5.7, "stable_charges": [0, -1, -2], "further_charges_may_be_stable": true, "transition_levels": [{"charges": "0/-1", "above_valence_band_eV": 5.06, "below_conduction_band_eV": 0.64}, {"charges": "-1/-2", "above_valence_band_eV": 5.51, "below_conduction_band_eV": 0.19}], "formation_energy_with_fermi_level_at_valence_band_top_eV": {"0": 0.0, "-1": 5.07, "-2": 10.57}, "formation_energy_with_fermi_level_in_mid_gap_eV": 0.0, "growth_for_these_energies": {"favours_the_defect": "most", "chemical_potentials_from_elements_at_0_K_eV": {"Nd": -7.39, "La": -7.57}, "in_equilibrium_with": ["solid La₂SiO₅ from the Materials Project", "solid Nd₂O₃ from the Materials Project"]}, "unpaired_electrons_outside_4f_shells": {"0": 0, "-1": 1, "-2": 0}}, "ground_state": {"method": "r²SCAN", "program": "our DFT code", "energy_above_hull_meV_per_atom": 0, "magnetic_order": "none"}, "notes_on_the_results": {"notes": ["Charges from +2 to −2 were calculated, in a supercell of 104 atoms whose images lie 9.6 Å apart. There, at one mean-value k-point, away from Γ, VASP relaxed 18 defect structures with PBEsol, and then, with r²SCAN, the best at each charge that the defect held. A relaxation stops, often at its first step in the second functional, once it is predicted to gain under 4 meV more in the first or 8 meV in the second, and that gain is counted. One that runs out of steps may have up to 50 meV left. The size correction (after Kumagai and Oba) uses a static permittivity of 15.2 to 19.7 by axis. Of three sites it is on the one that is lowest at a charge of 0, by 0.04 and 0.11 eV in PBEsol. Its other charges were started only there, and on another site its levels may differ.", "Aligned by the mean electrostatic potential, HSE06's valence-band top lies 0.66 eV below r²SCAN's, and its conduction-band bottom 0.48 eV above r²SCAN's, whose gap is 4.56 eV with the supercell's settings. Unless it is said below, a deep level stays put while those edges move, so its depth changes by that edge's shift.", "The charges' crossing (+2/0) lies 0.61 eV above the valence-band top.", "At a charge of 0, it has 7 O at 2.37 to 2.57 Å, where La had 7 O at 2.41 to 2.64 Å. At a charge of −1, with one unpaired electron and 70% of the atoms' spin on five La, it has 7 O at 2.35 to 2.61 Å, where La had 7 O at 2.41 to 2.64 Å. At a charge of +2, it has 7 O at 2.27 to 2.49 Å, where La had 7 O at 2.41 to 2.64 Å, and lies 0.3 Å off the site, and 2 O atoms have moved 0.6 to 0.8 Å off their sites, and two O have formed a bond of 1.52 Å. At a charge of −2, it has 7 O at 2.36 to 2.58 Å, where La had 7 O at 2.41 to 2.64 Å. At a charge of +1 the defect has the localised hole. It is shared by two O, which close from 2.79 to 2.40 Å and hold 41% of its orbital each.", "The following capture's numbers are only for information, and aren't settled, since the energy of one of its two charges isn't. At a charge of +1 the defect can capture an electron from the conduction-band bottom, which frees 4.80 eV. The atoms then move, by 4.2 amu^½ Å in mass-weighted distance, and give 1.39 eV to phonons, so the emission peaks at 3.41 eV. Of that relaxation, 0.12 eV is the correction for the cell's size, mostly for the ions' polarisation beyond it. The motion and its forces are only those within the cell. By the forces that set off that motion, the phonons' mean energy is 48 meV, and so the Huang–Rhys factor is 29. That makes the band 0.61 eV wide at half its height in the cold, and 0.71 eV at 300 K. The two states' parabolas cross 2.1 eV up, which is the classical barrier to capture without light. Any error in HSE06's gap passes into these energies.", "The 4f electrons of Nd are held in the core, so any band edge, level or trapping that they would bring is left out. Much of the conduction-band bottom lies on La, whose 4f levels r²SCAN misplaces, so the defect's levels are less sure than usual. That near the conduction-band bottom, and at so high a charge, (−1/−2) may not lie in the gap at all, given the error of the correction for the cell's size.", "A hole traps itself beside it by 0.90 eV, and in the perfect crystal by 0.85 eV, so the defect hardly binds it, and the energy and levels at a charge of +1 aren't counted. Whether a charge more positive than 0 is stable isn't known, since that turns on an energy that this method can't give.", "These numbers aren't settled, and are only for information. With the Fermi level at the valence-band top, the formation energy came out at −1.21 eV at a charge of +2 and −0.90 eV at +1. A localised carrier's energy is from an orbital of the distorted cell without it, and moves with its band edge from r²SCAN to HSE06. Counted from the valence-band top, the runs put the level (+2/+1) at 0.32 eV and the level (+1/0) at 0.90 eV.", "O₂ is taken as no richer than at 1000 K and 1 bar, and all else is at 0 K. With the Fermi level less than 0.63 eV below the conduction-band bottom its energy is below zero, so it would form until it had pushed the Fermi level back.", "The level (−1/−2) lies inside r²SCAN's own conduction band, and would leave the gap if it moved with that edge to HSE06's. An electron that might trap itself beside it wasn't sought. This Nd has no valence electron left to give once the defect's charge is 0, so at +2 the further holes are on the host's atoms. Only the nearest neighbours are listed, so longer bonds may be left out. HSE06 often makes so wide a gap too narrow, by a few tenths of an eV or, in the widest, by over 2 eV, so levels may lie further from one edge or both than is given, and one just inside the true gap may be missed. The edges' error also passes into the formation energies of charged states, and of those with a shallow or localised carrier."]}, "run_times": {"this_property": ["Our DFT code, r²SCAN single point (52 atoms, 12 k-points): 14 s on 4 vCPUs (AMD EPYC).", "Our DFT code, HSE06 single point with band energies (52 atoms, 8 k-points, bands at 2 k-points): 5.4 min on 32 vCPUs (AMD EPYC).", "Our DFT code, r²SCAN single point with band energies (52 atoms, 30 k-points, bands at 4 k-points): 11 s on 16 vCPUs (AMD EPYC).", "Our DFT code, r²SCAN DFPT Γ-point phonons, permittivity and Born charges with their ground state (52 atoms, 12 k-points, further k-points of its own for the field's response): 3.9 min on 16 vCPUs (Intel Xeon).", "pydefect, finite-size charge corrections, 23 runs: 2 to 7 s each on 4 vCPUs, summing to 70 s.", "Its runs, timed or not, include those on the perfect crystal, and any on an element, but not those behind its hull of competing phases."]}}